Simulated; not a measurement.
{"formula": "Si", "space_group": "Fd-3m", "property": "a dopant's or impurity's charge states, levels and formation energy", "of": {"defect": "Au on Si's site"}, "series": ["Guests on Si's site in Si (Fd-3m)", "Au on Si's site in different crystals"], "results": {"r²SCAN": {"method": {"name": "r²SCAN supercell at one k-point, searched from several starting structures in PBEsol, corrected for its size, and set against HSE06's band edges, with the energies of the states that are stable or nearly so from a larger supercell of 128 atoms at four k-points", "program": "VASP 6.6.1 for the supercells and the alignment of the band edges, and our DFT code for the host's permittivities, gap in HSE06 and competing phases, with our own scripts for the search, the relaxations and the size correction", "known_error": "As it's run here, against 33 measured levels of 4d and 5d metals on a site (21 in Si or Ge), this method was 0.18 eV off on average, or 14% of the gap (35% at worst), and mostly too high, where guessing mid-gap is 26% off. Any that it didn't find in the gap (5) count as at its edge. That passed our mark. The tests of the method as it's run here weren't blind: the calculation, and our rules for which values count, were refined after results on those cases had been seen, though nothing was fitted to them. Formation energies were checked only for 8 interstitial 3d metals in Si, and were 0.43 eV (16%) from measured ones on average, and mostly too low.", "formation_energies": "They are VASP's, all shifted by under 0.01 eV, which is our DFT code's difference from it on single points at a charge of 0, each with its own elements. That is because VASP's PAW files here are lighter."}, "values": {"host_band_gap_in_HSE06_eV": 1.14, "stable_charges": [1, 0, -1], "transition_levels": [{"charges": "+1/0", "above_valence_band_eV": 0.41, "below_conduction_band_eV": 0.73}, {"charges": "0/-1", "above_valence_band_eV": 0.82, "below_conduction_band_eV": 0.32}], "formation_energy_with_fermi_level_at_valence_band_top_eV": {"+1": 1.29, "0": 1.71, "-1": 2.53, "-2": 4.02}, "formation_energy_with_fermi_level_in_mid_gap_eV": 1.71, "growth_for_these_energies": {"favours_the_defect": "most", "chemical_potentials_from_elements_at_0_K_eV": {"Au": -0.02, "Si": 0.0}, "in_equilibrium_with": ["solid Au₄Si from OQMD"]}, "unpaired_electrons": {"+1": 0, "0": 1, "-1": 0}, "capture_of_a_carrier": {"check_of_the_relaxation_energy": {"method": "r²SCAN in VASP, on its own structures, corrected for each cell's size", "in_the_first_supercell_at_one_k_point_eV": 0.13, "in_128_atoms_with_four_k_points_eV": 0.04, "note": "With those four the defect's level is a partly filled band, which can hide a real Jahn–Teller distortion, so that cell's value may itself be too low."}, "doubt": "In r²SCAN a larger supercell with four k-points makes the relaxation energy 69% lower. With those four the defect's level is a partly filled band, which can hide a real Jahn–Teller distortion, so that cell's value may itself be too low. Neither cell's value is known to be right. This capture's own is the first cell's, so it and the distance, Huang–Rhys factor, barrier and emission that go with it can't be trusted. The zero-phonon line doesn't depend on it.", "charge_before": 1, "captures": "electron", "zero_phonon_line_eV": 0.73, "relaxation_energy_eV": 0.13, "mean_phonon_energy_meV": 36, "huang_rhys_factor": null, "classical_barrier_to_nonradiative_capture_eV": null, "emission_peak_if_radiative_eV": null, "emission_width_at_300_K_eV": null}}, "bader_charges": {"method": "Bader's partition of r²SCAN's density in our DFT code, on VASP's structures and spins, in units of e. They are usually much smaller than formal charges.", "doubt": "For this defect, or for many in silicon, our DFT code warned of the partition, or left some electrons in basins without a nucleus. So all these charges may be far off.", "by_the_cell's_charge": {"+1": {"guest": -1.18, "atom_that_it_replaces": 0.0, "nearest_neighbours": [{"element": "Si", "count": 4, "mean_charge": 0.18, "in_the_perfect_crystal": 0.0}]}, "0": {"guest": -1.3, "atom_that_it_replaces": 0.0, "nearest_neighbours": [{"element": "Si", "count": 4, "mean_charge": 0.34, "in_the_perfect_crystal": 0.0}]}, "−1": {"guest": -1.47, "atom_that_it_replaces": 0.0, "nearest_neighbours": [{"element": "Si", "count": 4, "mean_charge": 0.49, "in_the_perfect_crystal": 0.0}]}}}, "second_code": {"method": "Our DFT code repeated the stable states in r²SCAN as single points on VASP's structures and spins, with its own PAW files and its own energies of the elements. It then searched each for a lower electronic state, with the spin free and the atoms held. The structures, the band edges, any change in a larger supercell and any hydrogen-like estimate are taken from the first calculation, so those aren't checked.", "levels_above_valence_band": {"(+1/0)": {"VASP_eV": 0.41, "dft_eV": 0.41, "difference_as_percent_of_the_gap": 0.0}, "(0/−1)": {"VASP_eV": 0.82, "dft_eV": 0.81, "difference_as_percent_of_the_gap": -0.8}}, "formation_energy_from_the_elements_in_mid_gap": {"VASP_eV": 1.68, "dft_eV": 1.69, "difference_as_percent": 0.2}, "search_by_charge": {"+1": "It found no state more than 0.05 eV lower.", "0": "It found no state more than 0.05 eV lower.", "−1": "It found no state more than 0.05 eV lower."}}, "g0w0": {"method": "Our DFT code ran G₀W₀ from r²SCAN, without spin–orbit coupling, on the host's own cell, with a k-mesh of 5×5×5, and on the defect's closed shells, with the supercell's 54 sites and one k-point. A closed shell's quasiparticle gives the level with the atoms held, and our own code corrects that for the cell's size, taking its charge as a point. VASP's energy of the relaxation that follows is added where an electron leaves, and subtracted where one arrives. A level that takes several electrons at once is the mean of its steps. These levels weren't converged in the cell's size or checked against measurements, and a d or f level can depend strongly on the functional from which G₀W₀ starts.", "host's_gap_eV": 1.29, "levels": {"(+1/0)": {"r²SCAN's_level_as_percent_of_HSE06's_gap": 36, "G₀W₀'s_level_above_its_valence_band_eV": 0.38, "as_percent_of_its_gap": 29, "steps": [{"from_charge": 1, "to_charge": 0, "G₀W₀'s_level_with_the_atoms_held_eV": 0.53, "r²SCAN's_relaxation_energy_eV": 0.13, "change_in_a_larger_supercell_eV": -0.02}]}, "(0/−1)": {"r²SCAN's_level_as_percent_of_HSE06's_gap": 72, "G₀W₀'s_level_above_its_valence_band_eV": 0.86, "as_percent_of_its_gap": 67, "steps": [{"from_charge": -1, "to_charge": 0, "G₀W₀'s_level_with_the_atoms_held_eV": 0.67, "r²SCAN's_relaxation_energy_eV": 0.17, "change_in_a_larger_supercell_eV": 0.02}]}}}}, "HSE06": {"method": {"name": "HSE06 supercell at one k-point, with the atoms relaxed from where r²SCAN left them after a search in PBEsol, and corrected for its size, with r²SCAN's changes of energy in a larger supercell of 128 atoms at four k-points", "program": "Our DFT code, after the semilocal runs in VASP 6.6.1, with our own scripts for the search, the relaxations and the size correction", "known_error": "As it's run here, against 33 measured levels of 4d and 5d metals on a site (21 in Si or Ge), this method was 0.12 eV off on average, or 10% of the gap (32% at worst), and mostly too high, where guessing mid-gap is 26% off. Any that it didn't find in the gap (6) count as at its edge. That passed our mark. The tests of the method as it's run here weren't blind: the calculation, and our rules for which values count, were refined after results on those cases had been seen, though nothing was fitted to them."}, "values": {"host_band_gap_eV": 1.14, "stable_charges": [1, 0, -1], "transition_levels": [{"charges": "+1/0", "above_valence_band_eV": 0.33, "below_conduction_band_eV": 0.81}, {"charges": "0/-1", "above_valence_band_eV": 0.71, "below_conduction_band_eV": 0.43}], "capture_of_a_carrier": {"check_of_the_relaxation_energy": {"method": "r²SCAN in VASP, on its own structures, corrected for each cell's size", "in_the_first_supercell_at_one_k_point_eV": 0.17, "in_128_atoms_with_four_k_points_eV": 0.06, "note": "With those four the defect's level is a partly filled band, which can hide a real Jahn–Teller distortion, so that cell's value may itself be too low."}, "doubt": "In r²SCAN a larger supercell with four k-points makes the relaxation energy 65% lower. With those four the defect's level is a partly filled band, which can hide a real Jahn–Teller distortion, so that cell's value may itself be too low. Neither cell's value is known to be right. This capture's own is the first cell's, so it and the distance, Huang–Rhys factor, barrier and emission that go with it can't be trusted. The zero-phonon line doesn't depend on it.", "charge_before": -1, "captures": "hole", "zero_phonon_line_eV": 0.71, "relaxation_energy_eV": 0.14, "mean_phonon_energy_meV": 38, "huang_rhys_factor": null, "classical_barrier_to_nonradiative_capture_eV": null, "emission_peak_if_radiative_eV": null, "emission_width_at_300_K_eV": null}}}, "DD-RSH-CAM": {"method": {"name": "DD-RSH-CAM supercell at one k-point, with the atoms relaxed from where r²SCAN left them after a search in PBEsol, and corrected for its size, with r²SCAN's changes of energy in a larger supercell of 128 atoms at four k-points", "program": "Our DFT code, after the semilocal runs in VASP 6.6.1, with our own scripts for the search, the relaxations and the size correction", "known_error": "As it's run here, against 31 measured levels of 4d and 5d metals on a site (21 in Si or Ge), this method was 0.17 eV off on average, or 13% of the gap (32% at worst), and mostly too high, where guessing mid-gap is 25% off. Any that it didn't find in the gap (6) count as at its edge. That passed our mark. It gave no value for 2 more. The tests of the method as it's run here weren't blind: the calculation, and our rules for which values count, were refined after results on those cases had been seen, though nothing was fitted to them."}, "values": {"host_band_gap_eV": 1.09, "stable_charges": [1, 0, -1], "transition_levels": [{"charges": "+1/0", "above_valence_band_eV": 0.37, "below_conduction_band_eV": 0.72}, {"charges": "0/-1", "above_valence_band_eV": 0.73, "below_conduction_band_eV": 0.35}]}}}, "formation_energy_from_the_elements_in_mid_gap": {"about": "The guest comes from its element at 0 K, and any atom that it replaces returns to its own, so no compound limits their chemical potentials. The Fermi level is in the middle of HSE06's gap, and each method has its own lowest charge there. The elements have r²SCAN's structures and magnetic orders in each method, but for weak moments and moves worth under 0.05 eV, and any change that r²SCAN found in a larger supercell is added in each. Unless it's noted otherwise, the r²SCAN and rev-vdW-DF2 values are VASP's, shifted by our DFT code's difference from it on single points in r²SCAN. The HSE06 value comes from the same code and supercells as its levels, with no dispersion forces. The rev-vdW-DF2 value comes from single points in VASP on r²SCAN's structures and spins, at each charge within 0.5 eV of the lowest in r²SCAN. HSE06's and rev-vdW-DF2's formation energies haven't been checked against measurements.", "r²SCAN": {"program": "VASP, shifted towards our DFT code", "charge": 0, "energy_eV": 1.69}, "HSE06": {"program": "our DFT code", "charge": 0, "energy_eV": 2.01, "by_charge_with_fermi_level_at_valence_band_top_eV": {"+1": 1.68, "0": 2.01, "−1": 2.71}}, "rev-vdW-DF2": {"program": "VASP, shifted towards our DFT code", "charge": 0, "energy_eV": 1.61}, "agreement": {"on_the_sign": "they agree", "spread_eV": 0.4, "spread_as_percent_of_the_mean_size": 23}}, "explaining_quantities": {"about": "These are for the first supercell, and the charges that came out stable, except those whose energy is only an estimate. Each functional relaxes from the last one's structure, and stops once it's predicted to gain under 8 meV more (16 in r²SCAN, after its first step), so distances may be a few hundredths of an Å off its own minimum, or still the last one's. One k-point can split bonds that should be equal, by as much as 6% for a soft centre in a narrow gap, and so a splitting of that size doesn't show a real distortion. A guest's move off its site may be false too. Orbitals are Kohn–Sham ones at the supercell's one k-point, which misses the band edges, and count from that functional's own valence-band top with no correction for the cell's charge, so they aren't transition levels. The nearest atoms needn't all be bonded.", "host_band_edges_on_r²SCAN's_structure_with_the_mean_potentials_aligned": {"r²SCAN": {"valence_band_top_eV": 0.0, "conduction_band_bottom_eV": 0.79}, "HSE06": {"valence_band_top_eV": -0.26, "conduction_band_bottom_eV": 0.88}}, "host_static_permittivity_in_r²SCAN_principal_values": [11.7, 11.7, 11.7], "r²SCAN": {"moments_and_shares": "within VASP's atomic spheres", "nearest_atoms_of_the_replaced_atom_Å": {"Si": [2.35, 2.35, 2.36, 2.36]}, "by_charge": {"+1": {"no_atom_moved_in_this_functional": true, "nearest_atoms_Å": {"Si": [2.37, 2.37, 2.47, 2.47]}, "guest_off_its_site_Å": 0.17, "largest_move_of_a_host_atom_Å": 0.23, "the_cell's_moment_μB": 0, "highest_filled_orbital": {"eV": -0.36, "percent_on_the_guest": 24}, "lowest_empty_orbital": {"eV": 0.4, "percent_on_the_guest": 32}}, "0": {"no_atom_moved_in_this_functional": true, "nearest_atoms_Å": {"Si": [2.36, 2.37, 2.43, 2.43]}, "guest_off_its_site_Å": 0.16, "largest_move_of_a_host_atom_Å": 0.14, "the_cell's_moment_μB": 1, "moment_on_the_guest_μB": 0.14, "highest_filled_orbital": {"eV": 0.18, "percent_on_the_guest": 31}, "lowest_empty_orbital": {"eV": 0.53, "percent_on_the_guest": 32}}, "-1": {"no_atom_moved_in_this_functional": true, "nearest_atoms_Å": {"Si": [2.35, 2.35, 2.38, 2.38]}, "largest_move_of_a_host_atom_Å": 0.17, "the_cell's_moment_μB": 0, "highest_filled_orbital": {"eV": 0.29, "percent_on_the_guest": 31}, "lowest_empty_orbital": {"eV": 0.94, "percent_on_the_guest": 30}}}}, "HSE06": {"moments_and_shares": "Hirshfeld's and Voronoi's, in our DFT code", "nearest_atoms_of_the_replaced_atom_Å": {"Si": [2.35, 2.35, 2.36, 2.36]}, "by_charge": {"+1": {"nearest_atoms_Å": {"Si": [2.39, 2.4, 2.5, 2.51]}, "guest_off_its_site_Å": 0.18, "largest_move_of_a_host_atom_Å": 0.24, "the_cell's_moment_μB": 0, "highest_filled_orbital": {"eV": -0.33, "percent_on_the_guest": 15}, "lowest_empty_orbital": {"eV": 0.79, "percent_on_the_guest": 19}}, "0": {"nearest_atoms_Å": {"Si": [2.38, 2.39, 2.45, 2.45]}, "guest_off_its_site_Å": 0.16, "largest_move_of_a_host_atom_Å": 0.15, "the_cell's_moment_μB": 1, "moment_on_the_guest_μB": 0.23, "highest_filled_orbital": {"eV": 0.2, "percent_on_the_guest": 18}, "lowest_empty_orbital": {"eV": 0.89, "percent_on_the_guest": 19}}, "-1": {"nearest_atoms_Å": {"Si": [2.37, 2.37, 2.4, 2.4]}, "largest_move_of_a_host_atom_Å": 0.18, "the_cell's_moment_μB": 0, "highest_filled_orbital": {"eV": 0.28, "percent_on_the_guest": 18}, "lowest_empty_orbital": {"eV": 1.34, "percent_on_the_guest": 19}}}}, "DD-RSH-CAM": {"moments_and_shares": "Hirshfeld's and Voronoi's, in our DFT code", "nearest_atoms_of_the_replaced_atom_Å": {"Si": [2.35, 2.35, 2.36, 2.36]}, "by_charge": {"+1": {"nearest_atoms_Å": {"Si": [2.4, 2.4, 2.51, 2.51]}, "guest_off_its_site_Å": 0.18, "largest_move_of_a_host_atom_Å": 0.24, "the_cell's_moment_μB": 0, "highest_filled_orbital": {"eV": -0.3, "percent_on_the_guest": 15}, "lowest_empty_orbital": {"eV": 0.82, "percent_on_the_guest": 18}}, "0": {"nearest_atoms_Å": {"Si": [2.38, 2.39, 2.46, 2.46]}, "guest_off_its_site_Å": 0.15, "largest_move_of_a_host_atom_Å": 0.15, "the_cell's_moment_μB": 1, "moment_on_the_guest_μB": 0.21, "highest_filled_orbital": {"eV": 0.24, "percent_on_the_guest": 17}, "lowest_empty_orbital": {"eV": 0.91, "percent_on_the_guest": 18}}, "-1": {"nearest_atoms_Å": {"Si": [2.37, 2.37, 2.4, 2.4]}, "largest_move_of_a_host_atom_Å": 0.18, "the_cell's_moment_μB": 0, "highest_filled_orbital": {"eV": 0.31, "percent_on_the_guest": 17}, "lowest_empty_orbital": {"eV": 1.36, "percent_on_the_guest": 17}}}}}, "structure": {"host": {"relaxed_in": "r²SCAN", "relaxed_by": "our DFT code", "origin_choice": 2, "cell": {"a": 5.444}, "sites": [["Si", "8a", 0.125, 0.125, 0.125]], "starting_structure": "a measured one from the Crystallography Open Database"}, "defect_in_r²SCAN": {"supercell_vectors_Å": [[8.167, -8.167, 0.0], [8.167, 0.0, 8.167], [0.0, -8.167, 8.167]], "the_16_nearest_atoms_from_the_guest_by_charge_Å": {"+1": [["Si", 1.49, 1.47, -1.11], ["Si", -1.51, -1.5, -1.06], ["Si", -1.41, 1.35, 1.5], ["Si", 1.36, -1.41, 1.5], ["Si", 0.03, 2.71, -2.52], ["Si", -0.04, -2.73, -2.51], ["Si", -2.73, -0.05, -2.51], ["Si", 2.72, 0.03, -2.53], ["Si", -2.75, 2.72, 0.09], ["Si", 2.72, -2.75, 0.09], ["Si", 0.0, 2.7, 2.84], ["Si", 2.71, 0.0, 2.84], ["Si", -0.03, -2.74, 2.85], ["Si", -2.74, -0.03, 2.85], ["Si", 2.79, 2.79, 0.21], ["Si", -2.83, -2.83, 0.22]], "0": [["Si", 1.45, 1.44, -1.18], ["Si", -1.47, -1.45, -1.15], ["Si", -1.35, 1.3, 1.54], ["Si", 1.31, -1.34, 1.54], ["Si", 0.03, 2.71, -2.56], ["Si", 2.72, 0.03, -2.57], ["Si", -0.05, -2.73, -2.56], ["Si", -2.74, -0.05, -2.56], ["Si", -2.7, 2.68, 0.11], ["Si", 2.68, -2.7, 0.11], ["Si", 2.76, 2.75, 0.16], ["Si", 0.0, 2.7, 2.86], ["Si", 2.7, 0.0, 2.86], ["Si", -2.79, -2.78, 0.16], ["Si", -0.03, -2.73, 2.86], ["Si", -2.74, -0.03, 2.86]], "-1": [["Si", -1.4, -1.39, -1.27], ["Si", 1.4, 1.39, -1.27], ["Si", -1.27, 1.26, 1.57], ["Si", 1.28, -1.26, 1.57], ["Si", -2.64, 2.64, 0.12], ["Si", 2.65, -2.64, 0.12], ["Si", 0.05, 2.72, -2.63], ["Si", -0.04, -2.72, -2.64], ["Si", 2.73, 0.04, -2.63], ["Si", -2.72, -0.04, -2.64], ["Si", -2.72, -2.72, 0.07], ["Si", 2.73, 2.72, 0.07], ["Si", -0.01, -2.71, 2.85], ["Si", 0.02, 2.71, 2.85], ["Si", -2.72, -0.01, 2.86], ["Si", 2.73, 0.02, 2.86]]}}}, "notes": {"on all the methods": ["Charges from +1 to −3 were calculated, in a supercell of 54 atoms whose images lie 11.5 Å apart. There, at one mean-value k-point, away from Γ, VASP relaxed 38 defect structures with PBEsol, and then, with r²SCAN, the best at each charge that the defect held. A relaxation stops, often at its first step in the second functional, once it is predicted to gain under 4 meV more in the first or 8 meV in the second (16 after its first step), and that gain is counted. One that runs out of steps may have up to 50 meV left. The size correction (after Kumagai and Oba) uses a static permittivity of 11.7. Of the structures in PBEsol, 16 began from random distortions, at charges of +1, 0, −1 and −2. Where PBEsol left other forms near the best there, the lowest few were relaxed in r²SCAN too. That stage found no clearly lower state that is counted.", "Only the nearest neighbours are listed, so longer bonds may be left out.", "Every value leaves out spin–orbit coupling, which in r²SCAN narrows the host's gap by 0.02 eV (2%). It is strong in the 5d shell of Au, so any level or spin that involves that shell is less sure.", "The host was relaxed with its symmetry kept. On a coarser k-mesh that both codes took, VASP's gap with the supercell's PAW files differs from our DFT code's in HSE06 by +0.010 eV (+0.9%), and in DD-RSH-CAM by +0.034 eV (+3.1%).", "DD-RSH-CAM's share of exact exchange comes from the electronic permittivity in r²SCAN, and wasn't made self-consistent. Fitted to the screening in the random-phase approximation on r²SCAN's bands, its inverse range is 1.23 Å⁻¹.", "The search can still miss a lower structure. In 91 settled defects of a random sample, twelve further random starting structures at each charge that they held lowered the least energy at some Fermi level by over 0.1 eV in 11, in r²SCAN's first supercell. The median of those falls was 0.4 eV (17% of the gap), and the largest 1.9 eV. Counting unstable charges too, 27 of 424 states fell by over 0.1 eV. This record's values include no such further random structures.", "To scale any error here, 0.1 eV is 8.8% of this crystal's gap in HSE06. The tests and other runs of ours that the methods' notes cite mostly used earlier builds of the programs."], "on r²SCAN": ["Aligned by the mean electrostatic potential, HSE06's valence-band top lies 0.26 eV below r²SCAN's, and its conduction-band bottom 0.09 eV above r²SCAN's, whose gap is 0.79 eV with the supercell's settings. Unless it is said below, a deep level stays put while those edges move, so its depth changes by that edge's shift.", "With r²SCAN, VASP also relaxed the states that are stable or nearly so in a larger supercell, of 128 atoms whose images lie 15.4 Å apart, and corrected them likewise. That changed their energies by +0.32 eV at +1, +0.31 eV at 0 and +0.33 eV at −1. In that cell they and the perfect crystal were last relaxed with four k-points in place of one, which by itself changed their energies by up to 0.12 eV. The results include those changes, while the structures and the relaxation that follows a capture are the first cell's. Any other charge takes the change of the nearest one that was repeated. Counting from the valence-band top, the first cell alone gave (+1/0) at 0.43 eV; (0/−1) at 0.80 eV. A still larger cell might move the formation energy by up to as much again, either way.", "At a charge of −1, it has 4 Si at 2.35 to 2.38 Å, where Si had 4 Si at 2.36 Å. At a charge of 0, with one unpaired electron, it has 4 Si at 2.36 to 2.43 Å, where Si had 4 Si at 2.36 Å. At a charge of +1, it has 4 Si at 2.37 to 2.47 Å, where Si had 4 Si at 2.36 Å.", "At a charge of +1 the defect can capture an electron from the conduction-band bottom, which frees 0.73 eV. The atoms then move, by 1.5 amu^½ Å in mass-weighted distance, and give 0.13 eV to phonons. By the forces that set off that motion, the phonons' mean energy is 36 meV. Any error in HSE06's gap passes into these energies. This isn't the light of a transition within Au's own d or f shells, which wasn't calculated. In our tests of an earlier version of this method in GaN, emission peaks were 0.15 to 0.9 eV too low, or 4 to 26% of its gap. In r²SCAN a larger supercell with four k-points makes the relaxation energy 69% lower. With those four the defect's level is a partly filled band, which can hide a real Jahn–Teller distortion, so that cell's value may itself be too low. Neither cell's value is known to be right. This capture's own is the first cell's, so it and the distance, Huang–Rhys factor, barrier and emission that go with it can't be trusted. The zero-phonon line doesn't depend on it.", "Where Au has a partly filled d or f shell, its levels are less sure, since r²SCAN misplaces such a shell.", "With the Fermi level at the valence-band top, the formation energy is 6.05 eV at a charge of −3. By these runs that charge is never stable, and in a larger cell the defect may not keep it.", "The chemical potentials rest on energies at 0 K in r²SCAN, by our DFT code, of the elements, the host and any competing phases, each relaxed within its symmetry and searched for lower magnetic states in small cells. Those phases were picked from lists of known and predicted crystals by earlier calculations and learned potentials' estimates, so one may have been missed. Unmeasured cells that seem to be only the host with a little of the guest weren't counted.", "The potentials depend on a compound of which our lists have no measured structure. If it isn't really so stable, the defect would usually cost less."], "on HSE06": ["Our DFT code then relaxed the perfect cell and seven of the defect's structures in HSE06, on the same lattice. The perfect cell's atoms hardly moved. The valence-band top is the perfect cell's highest level, moved by HSE06's step from its k-point to the true top, and the gap of 1.1 eV is HSE06's by our DFT code.", "At each structure's end our DFT code searched for a lower electronic state, with the net spin free. The atoms were held in that search, so it can miss a state that is lower only once they have moved. For the states that count it found none more than 0.03 eV lower.", "With r²SCAN, VASP also relaxed the states that are stable or nearly so in a larger supercell, of 128 atoms whose images lie 15.4 Å apart, and corrected them likewise. That changed their energies by +0.32 eV at +1, +0.31 eV at 0 and +0.33 eV at −1. In that cell they and the perfect crystal were last relaxed with four k-points in place of one, which by itself changed their energies by up to 0.12 eV. HSE06 wasn't run in that cell, and its energies at those charges are given the same changes. Any other charge takes the change of the nearest one that was repeated.", "As the Fermi level rises through the gap, the defect's charge goes from +1 to 0, then −1. (+1/0) lies 0.33 eV above the valence-band top and 0.81 eV below the conduction-band bottom. (0/−1) lies 0.71 eV above the valence-band top and 0.43 eV below the conduction-band bottom.", "Counting from the valence-band top, the study from r²SCAN's energies, in the same gap, has (+1/0) at 0.41 eV; (0/−1) at 0.82 eV.", "At a charge of −1, it has 4 Si at 2.37 to 2.40 Å, where Si had 4 Si at 2.36 Å. At a charge of 0, with one unpaired electron and 54% of the atoms' spin on one Au and three Si, it has 4 Si at 2.38 to 2.45 Å, where Si had 4 Si at 2.36 Å. At a charge of +1, it has 4 Si at 2.39 to 2.51 Å, where Si had 4 Si at 2.36 Å.", "The defect's own relaxation in HSE06 gained 0.02 eV at +1, 0.01 eV at 0, 0.01 eV at −1, 0.01 eV at −2 and 0.04 eV at −3.", "At a charge of −1 the defect can capture a hole from the valence-band top, which frees 0.71 eV. The atoms then move, by 1.8 amu^½ Å in mass-weighted distance, and give 0.14 eV to phonons. By the forces that set off that motion, the phonons' mean energy is 38 meV. Any error in HSE06's gap passes into these energies. This isn't the light of a transition within Au's own d or f shells, which wasn't calculated. This hybrid's light, as it's calculated here, wasn't checked against measurement. In r²SCAN a larger supercell with four k-points makes the relaxation energy 65% lower. With those four the defect's level is a partly filled band, which can hide a real Jahn–Teller distortion, so that cell's value may itself be too low. Neither cell's value is known to be right. This capture's own is the first cell's, so it and the distance, Huang–Rhys factor, barrier and emission that go with it can't be trusted. The zero-phonon line doesn't depend on it.", "Where Au has a partly filled d or f shell, its levels are less sure, since its starting structures and spins come from semilocal functionals, and a hybrid too can misplace such a shell."], "on DD-RSH-CAM": ["Our DFT code then relaxed the perfect cell and seven of the defect's structures in DD-RSH-CAM, on the same lattice. The perfect cell's atoms hardly moved. The valence-band top is the perfect cell's highest level, moved by DD-RSH-CAM's step from its k-point to the true top, and the gap of 1.1 eV is DD-RSH-CAM's by our DFT code. DD-RSH-CAM's share of exact exchange falls from 100% at short range to 8% at long range, which is the inverse of the crystal's electronic permittivity, and is half way between at 0.4 Å.", "At each structure's end our DFT code searched for a lower electronic state, with the net spin free. The atoms were held in that search, so it can miss a state that is lower only once they have moved. For the states that count it found none more than 0.03 eV lower.", "With r²SCAN, VASP also relaxed the states that are stable or nearly so in a larger supercell, of 128 atoms whose images lie 15.4 Å apart, and corrected them likewise. That changed their energies by +0.32 eV at +1, +0.31 eV at 0 and +0.33 eV at −1. In that cell they and the perfect crystal were last relaxed with four k-points in place of one, which by itself changed their energies by up to 0.12 eV. DD-RSH-CAM wasn't run in that cell, and its energies at those charges are given the same changes. Any other charge takes the change of the nearest one that was repeated.", "As the Fermi level rises through the gap, the defect's charge goes from +1 to 0, then −1. (+1/0) lies 0.37 eV above the valence-band top and 0.72 eV below the conduction-band bottom. (0/−1) lies 0.73 eV above the valence-band top and 0.35 eV below the conduction-band bottom.", "Counting from the valence-band top, the study from r²SCAN's energies, in HSE06's gap of 1.1 eV, has (+1/0) at 0.41 eV; (0/−1) at 0.82 eV. That puts (+1/0) 0.73 eV and (0/−1) 0.32 eV below HSE06's conduction-band bottom.", "At a charge of −1, it has 4 Si at 2.37 to 2.40 Å, where Si had 4 Si at 2.36 Å. At a charge of 0, with one unpaired electron and 53% of the atoms' spin on one Au and three Si, it has 4 Si at 2.38 to 2.46 Å, where Si had 4 Si at 2.36 Å. At a charge of +1, it has 4 Si at 2.40 to 2.51 Å, where Si had 4 Si at 2.36 Å.", "The defect's own relaxation in DD-RSH-CAM gained 0.02 eV at +1, 0.02 eV at 0, 0.01 eV at −1, 0.01 eV at −2 and 0.02 eV at −3.", "At a charge of +1 the defect can capture an electron from the conduction-band bottom, which frees 0.72 eV. The atoms then move, by 1.6 amu^½ Å in mass-weighted distance, and give 0.17 eV to phonons. By the forces that set off that motion, the phonons' mean energy is 39 meV. Any error in DD-RSH-CAM's gap passes into these energies. This isn't the light of a transition within Au's own d or f shells, which wasn't calculated. This hybrid's light, as it's calculated here, wasn't checked against measurement. In r²SCAN a larger supercell with four k-points makes the relaxation energy 69% lower. With those four the defect's level is a partly filled band, which can hide a real Jahn–Teller distortion, so that cell's value may itself be too low. Neither cell's value is known to be right. This capture's own is the first cell's, so it and the distance, Huang–Rhys factor, barrier and emission that go with it can't be trusted. The zero-phonon line doesn't depend on it.", "Where Au has a partly filled d or f shell, its levels are less sure, since its starting structures and spins come from semilocal functionals, and a hybrid too can misplace such a shell."]}, "run_times": ["HSE06 single point, with a search for lower states, in our DFT code (54 atoms): 12 s on one H100.", "HSE06 relaxation, with a search for lower states, in our DFT code, 7 runs (54 atoms): 10 to 40 s each on one H100.", "HSE06 band edges of the host in our DFT code (2 atoms): 4 s on 16 vCPUs (AMD EPYC).", "HSE06 relaxation, with a search for lower states, in our DFT code (54 atoms): 46 s on one H200.", "DD-RSH-CAM single point, with a search for lower states, in our DFT code (54 atoms): 18 s on one H100.", "DD-RSH-CAM relaxation, with a search for lower states, in our DFT code, 4 runs (54 atoms): 13 to 43 s each on one H100.", "DD-RSH-CAM band edges of the host in our DFT code (2 atoms): 4 s on 16 vCPUs (AMD EPYC).", "DD-RSH-CAM relaxation, with a search for lower states, in our DFT code, 4 runs (54 atoms): 35 to 59 s each on one H200.", "HSE06 single point, with a search for lower states, in our DFT code (54 atoms): 14 s on one H200.", "DD-RSH-CAM single point, with a search for lower states, in our DFT code (54 atoms): 43 s on one H200.", "HSE06 single point of a reference in our DFT code, 2 runs (1 to 2 atoms): 7 to 9 s each on 8 vCPUs (AMD EPYC).", "r²SCAN single point, with a search for lower states, in our DFT code, 4 runs (54 atoms): 38 to 65 s each on 8 vCPUs (AMD EPYC).", "r²SCAN single point of a reference in our DFT code, 2 runs (1 to 2 atoms): 2 to 3 s each on 8 vCPUs (AMD EPYC).", "G₀W₀ of the host in our DFT code (2 atoms): 3 s on 32 vCPUs (AMD EPYC).", "G₀W₀ of a doped supercell in our DFT code, 2 runs (54 atoms): 17 s each on 32 vCPUs (AMD EPYC)."]}